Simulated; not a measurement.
{"formula": "YPd2Ga2", "space_group": "I4/mmm", "property": "orbital make-up of the electronic states", "method": {"name": "r²SCAN, with Löwdin's projections of the states", "program": "our DFT code", "known_error": "In our tests on 61 crystals, our DFT code and VASP agreed within 0.05 eV on a centre and 1 point on a share nine times in ten, but another choice of orbitals often changes a share by 10 to 60% of itself, and typically moves a centre by 0.1 eV, or by 0.3 for an early metal's d and 0.7 for a metal's p."}, "notes": ["Our DFT code projects the states on free atoms' orbitals, made orthogonal by Löwdin's method, and our own script averages over energy, so counts and shares are approximate.", "A shell's centre is the mean energy of the middle 80% of its filled states, over all its element's atoms, and its marks are the means around their 10% and 90% points. Its count includes its share of the bonds, so a formally empty shell has one too.", "Energies are from the Fermi level, and states are counted down to −12 eV, or −17 for Y 4d, Ga 4s and Ga 4p. A shell may have gaps between its marks, so its centre is a mean and needn't be a level. Weight in a distant band can pull a mark far out, and the centre too.", "Densities of states are of both spins, and are converged to about 5%, except beside narrow peaks and in dips. Those at the Fermi level are averaged over about 0.1 eV, so beside a steep edge they take in its tail.", "The rest of the states lies in shells that aren't named, such as most elements' outer s, or in no orbital, as between the atoms. Most metals' empty p shells aren't projected on, so their neighbours' counts and shares take in part of that weight.", "The d shell of Y is wide enough to take in part of the neighbours' states, so its weight in the filled states and at the Fermi level can be too high."], "caution": "The crystal's structure or ground state is in some doubt; see the notes after the results.", "structure": {"cell": {"a": 4.131, "c": 10.904}, "sites": [["Y", "2a", 0, 0, 0], ["Pd", "4e", 0, 0, 0.3799], ["Ga", "4d", 0, 0.5, 0.25]], "relaxed_in": "r²SCAN", "starting_structure": "a calculated one from the Alexandria database"}, "values": {"filled_shells": {"Y 4d": {"electrons_per_atom": 1.8, "centre_eV": -2.35, "lower_mark_eV": -5.9, "upper_mark_eV": -0.3}, "Pd 4d": {"electrons_per_atom": 9.3, "centre_eV": -3.64, "lower_mark_eV": -5.0, "upper_mark_eV": -2.1}, "Ga 4s": {"electrons_per_atom": 1.1, "centre_eV": -6.84, "lower_mark_eV": -9.4, "upper_mark_eV": -1.6}, "Ga 4p": {"electrons_per_atom": 2.2, "centre_eV": -3.39, "lower_mark_eV": -7.5, "upper_mark_eV": -0.4}}, "states_at_the_fermi_level_per_eV_per_atom": 0.56, "mean_states_per_eV_per_atom_in_ranges_from_the_fermi_level": {"−1.5 to 0 eV": 0.48, "−0.3 to 0 eV": 0.54, "0 to 0.3 eV": 0.52, "0 to 1.5 eV": 0.47}, "shares_at_the_fermi_level_percent": {"Ga 4p": 38, "Y 4d": 28, "Pd 4d": 19, "Ga 4s": 4, "the rest": 10}, "states_at_the_fermi_level_per_eV_per_atom_of_its_element": {"Y 4d": 0.8, "Pd 4d": 0.27, "Ga 4s": 0.062, "Ga 4p": 0.54}}, "ground_state": {"method": "r²SCAN", "program": "our DFT code", "energy_above_hull_meV_per_atom": 97, "magnetic_order": "none"}, "notes_on_the_results": {"notes": ["Within 1.5 eV of the Fermi level the density of states, per eV and atom and averaged over about 0.1 eV, is highest (0.56) at the Fermi level. Within 1.5 eV of the Fermi level it is lowest (0.39) at the lower end of that range.", "The remaining notes are on the crystal's structure and ground state.", "Another structure of this formula, one built by analogy with a form of CePd₂Ga₂, in space group P4/nmm, lies 79 meV per atom below the crystal."]}, "run_times": {"this_property": ["Our DFT code, r²SCAN single point with density of states (5 atoms, 9×9×9 k-mesh, 17×17×17 k-mesh for the density of states): 29 s on 4 vCPUs (AMD EPYC)."]}}